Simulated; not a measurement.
{"material": "Ca₂In on InP(001)", "family": "metallic compounds on III–V and II–VI semiconductors", "design": {"semiconductor": "InP", "face": "(001)", "contact": "Ca2In"}, "name": "Ca₂In on InP(001)", "semiconductor": "InP", "semiconductor_face": "(001)", "contact": "Ca2In", "contact_structure": "relaxed from COD 7222694", "contact_space_group": "Pnma", "spin": "none, so any magnetic order is left out", "terminating_element": null, "segregated_element": null, "method": "Periodic cells of alternating semiconductor and contact, each with two interfaces and its own orientation of the contact, which takes the strain. The learned potential PET-MAD chose each cell's endings and arrangement. Our DFT code then relaxed all but the semiconductor's middle in r²SCAN (PAW, 480 eV). A barrier joins r²SCAN's Fermi level to the bulk's HSE06 band edges through the electrostatic potential in that middle, with spin–orbit coupling in the valence edge. It and the interface energy are means of the cell's two interfaces. The interface energy is against the bulk semiconductor and the strained contact, whose strain energy is the learned potential's, at the chemical potentials given, which are in the middle of any range that is left free, and against the pure element for any added atoms. That with no reservoir has each cell at the potentials that favour it least, of those that the two crystals allow. A relaxation has settled once its forces are under 0.12 eV/Å and the next step promises under 0.03 eV, or once they are under 0.35 eV/Å and two steps have gained under 0.03 eV.", "check_against_measurements": {"summary": "This method failed its comparison with measurements on such contacts. Against 47 published barriers of cleanly laid contacts on III–V crystals, nearly all pure metals and two on an antimony-covered face, it was 0.30 eV off (root mean square), and 0.19 eV too low on average. The difference between two contacts on one crystal was 0.22 eV off, which is worse than the 0.17 eV of predicting none, though the difference between two semiconductors under one metal did beat that. These compounds, the ordered alloys and interface energies are unchecked. So these values are this method's, and aren't known to be a real contact's.", "properties": {}}, "notes": ["every interface is clean and at 0 K; the search lets the outer 3 to 4 Å of each crystal mix, which for a reactive metal can take up most or all of the contact, as that may be only 11 Å thick", "the search is short and can miss the lowest arrangement, and the barriers have no image lowering or band bending", "the k-mesh is shifted to leave out the zone's centre, so states at a band's very edge aren't sampled; a negative barrier means that the Fermi level lies in the band, and its size is rough", "VASP supplied the band edges' small steps from the k-mesh to the true extrema, and the spin–orbit shift"], "caution": "Some of these results are doubtful; see the notes after them.", "electron_barrier_eV": -0.03, "hole_barrier_eV": 1.37, "hse06_band_gap_eV": 1.34, "interface_energy_J_per_m2": -1.12, "interface_energy_with_no_reservoir_J_per_m2": -0.84, "values_are": "means over the cells", "cells_without_a_result": 0, "barrier_standard_error_eV": 0.35, "barrier_standard_error_is": "from the difference between a cell's two interfaces", "chemical_potentials_against_the_elements_eV": {"In": -0.38, "P": -0.38, "Ca": -0.51}, "cells": [{"contact_face": "(110)", "contact_strains_percent": [3.6, -5.9], "area_angstrom2": 87.1, "formula": "Ca26In52P47", "electron_barrier_eV": -0.03, "hole_barrier_eV": 1.37, "interface_energy_J_per_m2": -1.12, "rough_electron_barriers_at_the_semiconductors_upper_and_lower_faces_from_the_field_in_its_middle_eV": [-0.39, 0.32], "k_mesh": [4, 4, 1], "largest_force_eV_per_angstrom": 0.088, "relaxation_settled": true, "thickest_mixed_layer_angstrom": 5.0, "contact_atoms": 38, "contact_atoms_over_3.6_angstrom_from_the_semiconductors": 10, "structure_from_the_learned_potential": {"lattice_angstrom": [[4.174, 8.349, 0.0], [-8.349, 4.174, 0.0], [1.125, -1.331, 38.473]], "species": ["In", "In", "Ca", "Ca", "P", "In", "P", "Ca", "Ca", "Ca", "Ca", "Ca", "P", "P", "P", "In", "Ca", "In", "In", "In", "In", "P", "P", "P", "P", "P", "In", "In", "In", "In", "In", "P", "P", "P", "P", "P", "In", "In", "In", "In", "In", "P", "P", "P", "P", "P", "In", "In", "In", "In", "In", "P", "P", "P", "P", "P", "In", "In", "In", "In", "In", "P", "P", "P", "P", "P", "In", "In", "In", "In", "In", "P", "P", "P", "P", "P", "In", "In", "In", "In", "In", "P", "P", "P", "P", "P", "In", "In", "In", "In", "Ca", "In", "P", "P", "P", "Ca", "P", "Ca", "Ca", "Ca", "P", "Ca", "In", "P", "In", "P", "In", "Ca", "In", "Ca", "Ca", "Ca", "In", "In", "Ca", "Ca", "Ca", "Ca", "In", "In", "Ca", "Ca", "Ca", "Ca", "In"], "cartesian_positions_angstrom": [[-2.253, 11.056, -16.352], [-0.457, 0.46, -16.044], [-3.304, 2.401, -15.306], [-5.174, 9.941, -15.471], [-4.693, 7.184, -14.902], [-0.056, 6.417, -14.454], [-0.339, 2.155, -14.03], [-5.984, 4.654, -13.775], [-2.309, 8.745, -13.766], [1.808, 8.408, -12.91], [1.874, 4.104, -12.827], [-1.977, 4.258, -12.755], [-4.193, 2.382, -12.493], [-4.52, 10.558, -12.399], [-0.186, 6.252, -11.813], [0.212, 1.467, -11.535], [-2.225, 10.61, -10.631], [-2.373, 2.076, -10.326], [-5.448, 6.14, -10.395], [2.111, 6.275, -10.338], [-2.405, 6.347, -10.21], [-6.201, 8.281, -9.004], [-2.132, 4.153, -8.87], [1.998, 8.338, -8.84], [-2.104, 8.432, -8.864], [-6.173, 4.27, -8.791], [-0.083, 8.274, -7.344], [-4.178, 4.161, -7.277], [-4.167, 8.386, -7.385], [0.029, 0.073, -7.417], [0.045, 4.124, -7.478], [-4.168, 2.034, -5.886], [-4.168, 6.298, -5.887], [-4.183, 10.486, -5.932], [-0.007, 2.111, -5.908], [0.003, 6.179, -5.92], [2.087, 6.262, -4.428], [-2.087, 2.087, -4.428], [-2.087, 6.262, -4.428], [-2.087, 10.436, -4.428], [-6.262, 6.262, -4.428], [2.087, 8.349, -2.952], [-2.087, 4.174, -2.952], [-2.087, 8.349, -2.952], [-6.262, 4.174, -2.952], [2.087, 4.174, -2.952], [-4.174, 8.349, -1.476], [0.0, 0.0, -1.476], [0.0, 4.174, -1.476], [0.0, 8.349, -1.476], [-4.174, 4.174, -1.476], [-4.174, 10.436, 0.0], [0.0, 2.087, 0.0], [0.0, 6.262, 0.0], [-4.174, 2.087, 0.0], [-4.174, 6.262, 0.0], [-2.087, 6.262, 1.476], [-2.087, 10.436, 1.476], [-6.262, 6.262, 1.476], [2.087, 6.262, 1.476], [-2.087, 2.087, 1.476], [-2.087, 8.349, 2.952], [-6.262, 4.174, 2.952], [2.087, 4.174, 2.952], [2.087, 8.349, 2.952], [-2.087, 4.174, 2.952], [0.0, 4.174, 4.428], [0.0, 8.349, 4.428], [-4.174, 4.174, 4.428], [-4.174, 8.349, 4.428], [0.0, 0.0, 4.428], [-0.002, 6.27, 5.912], [-4.091, 2.089, 5.95], [-4.183, 6.256, 5.938], [-4.182, 10.438, 5.943], [-0.042, 2.081, 5.891], [-6.318, 6.158, 7.309], [2.058, 6.336, 7.395], [-2.022, 2.125, 7.486], [-2.078, 6.226, 7.373], [-2.042, 10.395, 7.317], [-2.053, 8.326, 8.82], [-6.28, 4.061, 8.964], [1.791, 4.132, 8.795], [-2.135, 4.245, 8.981], [2.301, 8.385, 9.038], [-4.34, 8.464, 9.988], [0.082, 8.633, 10.223], [-4.176, 4.235, 10.528], [-0.204, 4.751, 10.57], [-6.942, 6.173, 10.665], [-4.076, 11.287, 10.445], [-4.195, 2.201, 12.031], [-4.372, 6.593, 11.917], [0.083, 6.804, 12.007], [-2.261, 8.686, 12.317], [-0.101, 3.229, 12.717], [2.448, 9.202, 12.478], [2.251, 5.259, 13.131], [-2.125, 5.334, 13.574], [-3.69, 11.47, 13.052], [-6.443, 5.778, 13.996], [0.854, 7.727, 15.022], [-1.748, 7.848, 15.046], [1.089, 4.026, 16.146], [-4.325, 4.757, 15.704], [3.813, 7.938, 15.499], [-1.412, 10.732, 14.798], [-1.02, 5.913, 17.027], [-2.064, 2.549, 16.11], [-4.031, 7.648, 16.583], [2.136, 6.727, 17.886], [-0.715, 8.838, 17.445], [-3.512, 4.668, 18.254], [1.683, 1.101, 17.63], [-0.361, 3.791, 19.285], [-2.919, 10.335, 19.447], [0.9, 10.078, 19.734], [3.718, 8.832, 20.063], [3.006, 3.745, 19.604], [-2.026, 7.044, 20.236], [1.68, 6.355, 21.36], [-4.667, 4.641, 21.237], [1.059, 2.523, 22.216], [-1.494, 4.443, 22.505]]}, "structure_relaxed_in_r2scan": {"lattice_angstrom": [[4.174, 8.349, 0.0], [-8.349, 4.174, 0.0], [1.07, -1.336, 38.47]], "species": ["In", "In", "Ca", "Ca", "P", "In", "P", "Ca", "Ca", "Ca", "Ca", "Ca", "P", "P", "P", "In", "Ca", "In", "In", "In", "In", "P", "P", "P", "P", "P", "In", "In", "In", "In", "In", "P", "P", "P", "P", "P", "In", "In", "In", "In", "In", "P", "P", "P", "P", "P", "In", "In", "In", "In", "In", "P", "P", "P", "P", "P", "In", "In", "In", "In", "In", "P", "P", "P", "P", "P", "In", "In", "In", "In", "In", "P", "P", "P", "P", "P", "In", "In", "In", "In", "In", "P", "P", "P", "P", "P", "In", "In", "In", "In", "Ca", "In", "P", "P", "P", "Ca", "P", "Ca", "Ca", "Ca", "P", "Ca", "In", "P", "In", "P", "In", "Ca", "In", "Ca", "Ca", "Ca", "In", "In", "Ca", "Ca", "Ca", "Ca", "In", "In", "Ca", "Ca", "Ca", "Ca", "In"], "cartesian_positions_angstrom": [[-2.215, 11.022, -16.333], [-0.412, 0.455, -16.023], [-3.275, 2.36, -15.334], [-5.156, 9.955, -15.44], [-4.7, 7.216, -14.905], [-0.03, 6.473, -14.496], [-0.338, 2.139, -14.003], [-5.876, 4.689, -13.806], [-2.257, 8.759, -13.773], [1.806, 8.419, -12.919], [1.88, 4.112, -12.789], [-1.959, 4.231, -12.781], [-4.168, 2.378, -12.485], [-4.507, 10.603, -12.343], [-0.197, 6.232, -11.832], [0.214, 1.418, -11.536], [-2.177, 10.593, -10.62], [-2.342, 2.085, -10.322], [-5.452, 6.118, -10.404], [2.082, 6.291, -10.33], [-2.405, 6.347, -10.231], [-6.219, 8.285, -9.004], [-2.136, 4.162, -8.852], [1.987, 8.348, -8.825], [-2.116, 8.428, -8.853], [-6.186, 4.26, -8.784], [-0.096, 8.274, -7.343], [-4.18, 4.155, -7.282], [-4.185, 8.389, -7.396], [0.02, 0.073, -7.419], [0.039, 4.128, -7.484], [-4.171, 2.034, -5.873], [-4.173, 6.298, -5.882], [-4.185, 10.486, -5.922], [-0.006, 2.115, -5.9], [0.0, 6.18, -5.909], [2.087, 6.262, -4.428], [-2.087, 2.087, -4.428], [-2.087, 6.262, -4.428], [-2.087, 10.436, -4.428], [-6.262, 6.262, -4.428], [2.087, 8.349, -2.952], [-2.087, 4.174, -2.952], [-2.087, 8.349, -2.952], [-6.262, 4.174, -2.952], [2.087, 4.174, -2.952], [-4.174, 8.349, -1.476], [0.0, 0.0, -1.476], [0.0, 4.174, -1.476], [0.0, 8.349, -1.476], [-4.174, 4.174, -1.476], [-4.174, 10.436, 0.0], [0.0, 2.087, 0.0], [0.0, 6.262, 0.0], [-4.174, 2.087, 0.0], [-4.174, 6.262, 0.0], [-2.087, 6.262, 1.476], [-2.087, 10.436, 1.476], [-6.262, 6.262, 1.476], [2.087, 6.262, 1.476], [-2.087, 2.087, 1.476], [-2.087, 8.349, 2.952], [-6.262, 4.174, 2.952], [2.087, 4.174, 2.952], [2.087, 8.349, 2.952], [-2.087, 4.174, 2.952], [0.0, 4.174, 4.428], [0.0, 8.349, 4.428], [-4.174, 4.174, 4.428], [-4.174, 8.349, 4.428], [0.0, 0.0, 4.428], [-0.016, 6.266, 5.895], [-4.118, 2.088, 5.936], [-4.194, 6.26, 5.916], [-4.211, 10.439, 5.931], [-0.054, 2.084, 5.878], [-6.327, 6.176, 7.306], [2.028, 6.328, 7.413], [-2.04, 2.093, 7.483], [-2.091, 6.232, 7.37], [-2.07, 10.408, 7.327], [-2.106, 8.327, 8.795], [-6.313, 4.107, 8.903], [1.778, 4.123, 8.805], [-2.118, 4.227, 8.935], [2.274, 8.366, 9.009], [-4.379, 8.468, 10.047], [0.044, 8.616, 10.18], [-4.195, 4.234, 10.436], [-0.213, 4.724, 10.579], [-6.967, 6.142, 10.696], [-4.09, 11.299, 10.484], [-4.257, 2.197, 11.912], [-4.401, 6.529, 11.87], [-0.008, 6.788, 11.962], [-2.304, 8.67, 12.383], [-0.136, 3.223, 12.758], [2.361, 9.21, 12.547], [1.958, 5.477, 13.606], [-2.233, 5.319, 13.496], [-3.713, 11.36, 13.088], [-6.447, 5.839, 14.088], [1.031, 8.485, 15.33], [-1.493, 7.708, 15.066], [1.334, 3.888, 16.537], [-4.258, 4.8, 15.661], [3.913, 7.818, 15.488], [-1.196, 10.728, 14.734], [-0.839, 5.881, 17.049], [-1.694, 2.689, 16.033], [-3.881, 7.595, 16.55], [2.268, 6.73, 17.838], [-0.897, 8.791, 17.516], [-3.411, 4.588, 18.196], [1.759, 0.926, 17.634], [-0.358, 3.739, 19.34], [-2.939, 10.307, 19.54], [0.879, 10.016, 19.677], [3.727, 8.814, 20.061], [3.017, 3.734, 19.55], [-2.035, 7.03, 20.255], [1.722, 6.357, 21.311], [-4.674, 4.614, 21.184], [1.091, 2.506, 22.252], [-1.563, 4.392, 22.542]]}}], "notes_on_the_results": {"notes": ["at electron barriers under 0.09 eV the Fermi level is inside r²SCAN's own conduction band, whose electrons may hold the barrier up", "in its cell the two crystals have mixed, so the interface isn't abrupt: the barrier there is that of the mixed layer found, and not of the contact's own crystal and face, and the interface energy includes the heat of that reaction, as far as this thin cell and short search let it go", "the search could add or remove atoms at the chemical potentials given, as if from a reservoir, and the interface energy includes what that gained; had the two crystals been their only source, with pure elements left over, the same cells would give −0.84 J/m², or less if those elements reacted in turn", "in cell 1 the thin contact has sheared, changed its structure or lost its order, as most atoms in its middle have left its crystal's sites, and the interface energy includes what that gained"]}, "run_times": ["structure search with the learned potential PET-MAD (125 atoms): 886 s on 16 vCPUs (AMD EPYC).", "r²SCAN relaxation in our DFT code (125 atoms): 158 s on 16 vCPUs (AMD EPYC).", "r²SCAN single point in our DFT code (125 atoms): 907 s on 16 vCPUs (Intel Xeon)."]}